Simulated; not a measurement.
{"formula": "GeSe", "space_group": "Pnma", "property": "a dopant's or impurity's charge states, levels and formation energy", "of": {"defect": "Sb on Ge's site"}, "series": ["Guests on Ge's site in GeSe (Pnma)", "Sb on Ge's site in different crystals"], "results": {"r²SCAN+rVV10": {"method": {"name": "r²SCAN+rVV10 supercell at one k-point, searched from several starting structures in PBEsol, corrected for its size, and set against HSE06's band edges, with the energies of the states that are stable or nearly so from a larger supercell of 96 atoms at four k-points", "program": "VASP 6.6.1 for the supercells and the alignment of the band edges, and our DFT code for the host's permittivities, gap in HSE06 and competing phases, with our own scripts for the search, the relaxations and the size correction", "known_error": "As it's run here, 16 levels of single donors were 0.12 eV from measured ones on average, or 39% of their mean depth. It gave no value for 4 more, which may be the harder ones. The tests of the method as it's run here weren't blind: the calculation, and our rules for which values count, were refined after results on those cases had been seen, though nothing was fitted to them. With earlier builds and no larger supercell, a blind test missed our pass mark on 20 donors, whose depths were 0.15 eV from measured ones on average (75% of the mean depth). Formation energies were checked only for 8 interstitial 3d metals in Si, and were 0.43 eV (16%) from measured ones on average, and mostly too low.", "formation_energies": "They are VASP's, all lowered by 0.01 eV, which is our DFT code's difference from it on single points at a charge of +1, each with its own elements. That is because VASP's PAW files here are lighter."}, "values": {"host_band_gap_in_HSE06_eV": 1.36, "stable_charges": [1, -1], "transition_levels": [{"charges": "+1/-1", "above_valence_band_eV": 1.1, "below_conduction_band_eV": 0.25}], "formation_energy_with_fermi_level_at_valence_band_top_eV": {"-1": 1.99}, "growth_for_these_energies": {"favours_the_defect": "most", "chemical_potentials_from_elements_at_0_K_eV": {"Sb": -0.05, "Ge": 0.0}, "in_equilibrium_with": ["the phases into which the crystal would decompose, in its place", "elemental Ge", "solid Sb₂Se₃ from the Materials Project", "solid GeSe₂ from the Materials Project"]}}, "bader_charges": {"method": "Bader's partition of r²SCAN+rVV10's density in our DFT code, on VASP's structures and spins, in units of e. They are usually much smaller than formal charges.", "by_the_cell's_charge": {"+1": {"guest": 0.98, "atom_that_it_replaces": 0.69, "nearest_neighbours": [{"element": "Se", "count": 3, "mean_charge": -0.64, "in_the_perfect_crystal": -0.69}]}, "−1": {"guest": 0.58, "atom_that_it_replaces": 0.69, "nearest_neighbours": [{"element": "Ge", "count": 2, "mean_charge": 0.57, "in_the_perfect_crystal": 0.69}, {"element": "Se", "count": 2, "mean_charge": -0.68, "in_the_perfect_crystal": -0.69}]}}}, "second_code": {"method": "Our DFT code repeated the stable states in r²SCAN+rVV10 as single points on VASP's structures and spins, with its own PAW files and its own energies of the elements. It then searched each for a lower electronic state, with the spin free and the atoms held. The structures, the band edges, any change in a larger supercell and any hydrogen-like estimate are taken from the first calculation, so those aren't checked.", "levels_above_valence_band": {"(+1/−1)": {"VASP_eV": 1.1, "dft_eV": 1.12, "difference_as_percent_of_the_gap": 1.4}}, "formation_energy_from_the_elements_in_mid_gap": {"VASP_eV": 0.42, "dft_eV": 0.41, "difference_as_percent": -2.6}, "search_by_charge": {"+1": "It found no state more than 0.05 eV lower.", "−1": "It found no state more than 0.05 eV lower."}}}, "HSE06": {"method": {"name": "HSE06 supercell at one k-point, with the atoms relaxed from where r²SCAN+rVV10 left them after a search in PBEsol, and corrected for its size, with r²SCAN+rVV10's changes of energy in a larger supercell of 96 atoms at four k-points", "program": "Our DFT code, after the semilocal runs in VASP 6.6.1, with our own scripts for the search, the relaxations and the size correction", "known_error": "As it's run here, 19 levels of single donors were 0.10 eV from measured ones on average, or 32% of their mean depth. It gave no value for 1 more, which may be the harder ones. The tests of the method as it's run here weren't blind: the calculation, and our rules for which values count, were refined after results on those cases had been seen, though nothing was fitted to them. With an earlier build of VASP, no larger supercell and the atoms held, a blind test missed our pass mark on 20 donors, whose depths were 0.13 eV from measured ones on average (59% of the mean depth)."}, "values": {"host_band_gap_eV": 1.37, "stable_charges": [1, -1], "transition_levels": [{"charges": "+1/-1", "above_valence_band_eV": 1.13, "below_conduction_band_eV": 0.24}]}}, "DD-RSH-CAM": {"method": {"name": "DD-RSH-CAM supercell at one k-point, with the atoms relaxed from where r²SCAN+rVV10 left them after a search in PBEsol, and corrected for its size, with r²SCAN+rVV10's changes of energy in a larger supercell of 96 atoms at four k-points", "program": "Our DFT code, after the semilocal runs in VASP 6.6.1, with our own scripts for the search, the relaxations and the size correction", "known_error": "As it's run here, 20 levels of single donors were 0.15 eV from measured ones on average, or 50% of their mean depth, and mostly too deep. The tests of the method as it's run here weren't blind: the calculation, and our rules for which values count, were refined after results on those cases had been seen, though nothing was fitted to them. With an earlier build of VASP, no larger supercell and the atoms held, a blind test missed our pass mark on 17 donors, whose depths were 0.19 eV from measured ones on average (79% of the mean depth)."}, "values": {"host_band_gap_eV": 1.31, "stable_charges": [1, -1], "transition_levels": [{"charges": "+1/-1", "above_valence_band_eV": 1.11, "below_conduction_band_eV": 0.2}]}}}, "formation_energy_from_the_elements_in_mid_gap": {"about": "The guest comes from its element at 0 K, and any atom that it replaces returns to its own, so no compound limits their chemical potentials. The Fermi level is in the middle of HSE06's gap, and each method has its own lowest charge there. The elements have r²SCAN's structures and magnetic orders in each method, but for weak moments and moves worth under 0.05 eV, and any change that r²SCAN found in a larger supercell is added in each. Unless it's noted otherwise, the r²SCAN and rev-vdW-DF2 values are VASP's, shifted by our DFT code's difference from it on single points in r²SCAN. The HSE06 value comes from the same code and supercells as its levels, with no dispersion forces. The rev-vdW-DF2 value comes from single points in VASP on r²SCAN's structures and spins, at each charge within 0.5 eV of the lowest in r²SCAN. HSE06's and rev-vdW-DF2's formation energies haven't been checked against measurements.", "r²SCAN+rVV10": {"program": "VASP, shifted towards our DFT code", "charge": 1, "energy_eV": 0.41}, "HSE06": {"program": "our DFT code", "charge": 1, "energy_eV": 0.42, "by_charge_with_fermi_level_at_valence_band_top_eV": {"+1": -0.26, "−1": 2.0}}, "rev-vdW-DF2": {"program": "VASP, shifted towards our DFT code", "charge": 1, "energy_eV": 0.5}, "agreement": {"on_the_sign": "they agree", "spread_eV": 0.09, "spread_as_percent_of_the_mean_size": 20}}, "explaining_quantities": {"about": "These are for the first supercell, and the charges that came out stable, except those whose energy is only an estimate. Each functional relaxes from the last one's structure, and stops once it's predicted to gain under 8 meV more (16 in r²SCAN, after its first step), so distances may be a few hundredths of an Å off its own minimum, or still the last one's. One k-point can split bonds that should be equal, by as much as 6% for a soft centre in a narrow gap, and so a splitting of that size doesn't show a real distortion. A guest's move off its site may be false too. Orbitals are Kohn–Sham ones at the supercell's one k-point, which misses the band edges, and count from that functional's own valence-band top with no correction for the cell's charge, so they aren't transition levels. The nearest atoms needn't all be bonded.", "host_band_edges_on_r²SCAN+rVV10's_structure_with_the_mean_potentials_aligned": {"r²SCAN+rVV10": {"valence_band_top_eV": 0.0, "conduction_band_bottom_eV": 1.02}, "HSE06": {"valence_band_top_eV": -0.15, "conduction_band_bottom_eV": 1.21}}, "host_static_permittivity_in_r²SCAN_principal_values": [16.9, 17.6, 22.3], "r²SCAN+rVV10": {"moments_and_shares": "within VASP's atomic spheres", "nearest_atoms_of_the_replaced_atom_Å": {"Se": [2.54, 2.55, 2.56]}, "by_charge": {"+1": {"no_atom_moved_in_this_functional": true, "guest_off_its_site_Å": 0.05, "largest_move_of_a_host_atom_Å": 0.09, "the_cell's_moment_μB": 0, "highest_filled_orbital": {"percent_on_the_guest": 0}, "lowest_empty_orbital": {"eV": 1.23, "percent_on_the_guest": 12}}, "-1": {"nearest_atoms_Å": {"Se": [2.7, 3.24], "Ge": [2.77, 3.13]}, "guest_off_its_site_Å": 0.9, "largest_move_of_a_host_atom_Å": 0.57, "the_cell's_moment_μB": 0, "highest_filled_orbital": {"eV": 0.07, "percent_on_the_guest": 18}, "lowest_empty_orbital": {"eV": 1.26, "percent_on_the_guest": 10}}}}, "HSE06": {"moments_and_shares": "Hirshfeld's and Voronoi's, in our DFT code", "nearest_atoms_of_the_replaced_atom_Å": {"Se": [2.53, 2.55, 2.56]}, "by_charge": {"+1": {"guest_off_its_site_Å": 0.03, "largest_move_of_a_host_atom_Å": 0.09, "the_cell's_moment_μB": 0, "highest_filled_orbital": {"eV": -0.22, "percent_on_the_guest": 1}, "lowest_empty_orbital": {"eV": 1.6, "percent_on_the_guest": 10}}, "-1": {"nearest_atoms_Å": {"Se": [2.67, 3.24], "Ge": [2.79, 3.17]}, "guest_off_its_site_Å": 0.94, "largest_move_of_a_host_atom_Å": 0.53, "the_cell's_moment_μB": 0, "highest_filled_orbital": {"eV": 0.08, "percent_on_the_guest": 19}, "lowest_empty_orbital": {"eV": 1.66, "percent_on_the_guest": 9}}}}, "DD-RSH-CAM": {"moments_and_shares": "Hirshfeld's and Voronoi's, in our DFT code", "nearest_atoms_of_the_replaced_atom_Å": {"Se": [2.54, 2.56, 2.56]}, "by_charge": {"+1": {"guest_off_its_site_Å": 0.04, "largest_move_of_a_host_atom_Å": 0.09, "the_cell's_moment_μB": 0, "highest_filled_orbital": {"eV": -0.2, "percent_on_the_guest": 1}, "lowest_empty_orbital": {"eV": 1.55, "percent_on_the_guest": 10}}, "-1": {"nearest_atoms_Å": {"Se": [2.68, 3.23], "Ge": [2.81, 3.16]}, "guest_off_its_site_Å": 0.92, "largest_move_of_a_host_atom_Å": 0.52, "the_cell's_moment_μB": 0, "highest_filled_orbital": {"eV": 0.09, "percent_on_the_guest": 19}, "lowest_empty_orbital": {"eV": 1.6, "percent_on_the_guest": 9}}}}}, "structure": {"host": {"relaxed_in": "r²SCAN+rVV10", "relaxed_by": "our DFT code", "cell": {"a": 10.967, "b": 3.797, "c": 4.549}, "sites": [["Ge", "4c", 0.1245, 0.25, 0.1161], ["Se", "4c", 0.3517, 0.25, 0.9891]], "starting_structure": "a measured one from the Crystallography Open Database"}, "defect_in_r²SCAN+rVV10": {"supercell_vectors_Å": [[0.0, -3.797, -9.098], [0.0, -11.391, 0.0], [-10.967, 0.0, -4.549]], "the_16_nearest_atoms_from_the_guest_by_charge_Å": {"+1": [["Se", 0.41, -1.96, 1.71], ["Se", 0.39, 1.98, 1.7], ["Se", 2.58, 0.04, -0.59], ["Se", 0.39, 1.89, -2.85], ["Se", 0.39, -1.88, -2.87], ["Ge", -2.7, 1.89, -1.03], ["Se", -2.93, -0.03, 1.84], ["Ge", -2.68, -1.95, -1.03], ["Ge", 0.04, -3.84, -0.05], ["Ge", 0.04, 3.84, -0.06], ["Se", -2.96, -0.03, -2.7], ["Ge", 2.87, -1.89, -2.28], ["Ge", 2.88, 1.98, -2.28], ["Ge", 2.92, -1.85, 2.34], ["Ge", 2.92, 1.94, 2.32], ["Ge", 0.03, 0.01, -4.54]], "-1": [["Se", 2.59, 0.54, 0.1], ["Se", 0.58, -1.21, -2.34], ["Ge", -0.03, -2.67, 0.76], ["Ge", -2.79, -1.38, -0.36], ["Se", 0.38, -1.39, 2.91], ["Se", 0.33, 2.41, -2.24], ["Se", 0.38, 2.34, 2.36], ["Ge", -2.52, 2.44, -0.37], ["Se", -3.0, 0.52, -2.04], ["Ge", 3.06, -1.34, -1.55], ["Se", -2.95, 0.51, 2.57], ["Se", 2.42, -3.14, 0.16], ["Ge", 2.74, 2.53, -1.58], ["Ge", 0.16, 0.7, -4.14], ["Ge", -0.04, 4.34, 0.92], ["Ge", 2.88, -1.33, 3.14]]}}}, "notes": {"on all the methods": ["Charges from +3 to −1 were calculated, in a supercell of 48 atoms whose images lie 9.9 Å apart. There, at one mean-value k-point, away from Γ, VASP relaxed 54 defect structures with PBEsol, and then, with r²SCAN+rVV10, the best at each charge that the defect held. A relaxation stops, often at its first step in the second functional, once it is predicted to gain under 4 meV more in the first or 8 meV in the second (16 after its first step), and that gain is counted. One that runs out of steps may have up to 50 meV left. The size correction (after Kumagai and Oba) uses a static permittivity of 17 to 22 by axis. Of the structures in PBEsol, 28 began from random distortions, at charges of +1, 0 and −1. Where PBEsol left other forms near the best there, the lowest few were relaxed in r²SCAN+rVV10 too. Last, four in PBEsol began from the best structure of a nearby charge. That stage found no clearly lower state that is counted. Since the first supercell's size can decide between close structures, two more of them, at a charge of −1, were relaxed in r²SCAN+rVV10 in a larger one too. No clearly lower state came of that.", "Only the nearest neighbours are listed, so longer bonds may be left out.", "Every value leaves out spin–orbit coupling, which in r²SCAN+rVV10 narrows the host's gap by 0.02 eV (2%).", "The host was relaxed with its symmetry kept. On a coarser k-mesh that both codes took, VASP's gap with the supercell's PAW files differs from our DFT code's in HSE06 by −0.004 eV (−0.3%), and in DD-RSH-CAM by +0.037 eV (+2.8%).", "DD-RSH-CAM's share of exact exchange comes from the electronic permittivity in r²SCAN, and wasn't made self-consistent. Fitted to the screening in the random-phase approximation on r²SCAN's bands, its inverse range is 1.23 Å⁻¹.", "The search can still miss a lower structure. In 91 settled defects of a random sample, twelve further random starting structures at each charge that they held lowered the least energy at some Fermi level by over 0.1 eV in 11, in r²SCAN's first supercell. The median of those falls was 0.4 eV (17% of the gap), and the largest 1.9 eV. Counting unstable charges too, 27 of 424 states fell by over 0.1 eV. This record's values include no such further random structures.", "To scale any error here, 0.1 eV is 7.4% of this crystal's gap in HSE06. The tests and other runs of ours that the methods' notes cite mostly used earlier builds of the programs."], "on r²SCAN+rVV10": ["Aligned by the mean electrostatic potential, HSE06's valence-band top lies 0.15 eV below r²SCAN+rVV10's, and its conduction-band bottom 0.19 eV above r²SCAN+rVV10's, whose gap is 1.02 eV with the supercell's settings. Unless it is said below, a deep level stays put while those edges move, so its depth changes by that edge's shift.", "With r²SCAN+rVV10, VASP also relaxed the states that are stable or nearly so in a larger supercell, of 96 atoms whose images lie 14.2 Å apart, and corrected them likewise. That changed their energies by −0.03 eV at +1, −0.04 eV at 0 and +0.02 eV at −1. In that cell they and the perfect crystal were last relaxed with four k-points in place of one, which by itself changed their energies by up to 0.01 eV, except that a state with a trapped or a widely spread carrier kept one, and takes that change from a state without it. The results include those changes, while the structures are the first cell's. Any other charge takes the change of the nearest one that was repeated. Counting from the valence-band top, the first cell alone gave (+1/−1) at 1.08 eV.", "The level (+1/−1) takes more than one electron at once (negative U), and there the charge 0 lies 0.24 eV higher by a hydrogen-like estimate.", "These energies put the crystal 12 meV per atom above its competing phases of other formulas, which is within the functional's error, so it is taken as level with them, which narrows the chemical potentials' range or fixes them.", "With the Fermi level less than 0.21 eV above the valence-band top its energy is below zero, so it would form until it had pushed the Fermi level back.", "The chemical potentials rest on energies at 0 K in r²SCAN+rVV10, by our DFT code, of the elements, the host and any competing phases, each relaxed within its symmetry and searched for lower magnetic states in small cells. Those phases were picked from lists of known and predicted crystals by earlier calculations and learned potentials' estimates, so one may have been missed. Unmeasured cells that seem to be only the host with a little of the guest weren't counted."], "on HSE06": ["Our DFT code then relaxed the perfect cell and three of the defect's structures in HSE06, on the same lattice but without dispersion forces. The perfect cell's atoms moved by up to 0.01 Å, which gained 0.01 eV, and the defect's structures were given the same moves beforehand. The valence-band top and the gap of 1.37 eV are HSE06's by our DFT code for the crystal's own cell, whose atoms were relaxed likewise, but on a k-mesh and with its symmetry kept. That widened the gap by 0.01 eV.", "At each structure's end our DFT code searched for a lower electronic state, with the net spin free. The atoms were held in that search, so it can miss a state that is lower only once they have moved. For the states that count it found none more than 0.03 eV lower.", "With r²SCAN+rVV10, VASP also relaxed the states that are stable or nearly so in a larger supercell, of 96 atoms whose images lie 14.2 Å apart, and corrected them likewise. That changed their energies by −0.03 eV at +1, −0.04 eV at 0 and +0.02 eV at −1. In that cell they and the perfect crystal were last relaxed with four k-points in place of one, which by itself changed their energies by up to 0.01 eV, except that a state with a trapped or a widely spread carrier kept one, and takes that change from a state without it. HSE06 wasn't run in that cell, and its energies at those charges are given the same changes. Any other charge takes the change of the nearest one that was repeated.", "As the Fermi level rises through the gap, the defect's charge goes from +1 to −1. (+1/−1) lies 1.13 eV above the valence-band top and 0.24 eV below the conduction-band bottom. It takes more than one electron at once (negative U), and there the charge 0 lies 0.17 eV higher.", "Counting from the valence-band top, the study from r²SCAN+rVV10's energies, in HSE06's gap of 1.36 eV on r²SCAN's structure, has (+1/−1) at 1.10 eV.", "The defect's own relaxation in HSE06 gained 0.01 eV at +1, 0.02 eV at 0 and 0.03 eV at −1.", "The following capture's numbers are only for information, and aren't settled, since one of its two states isn't counted as stable. At a charge of −1 the defect can capture a hole from the valence-band top, which frees 0.96 eV. The atoms then move, by 13.1 amu^½ Å in mass-weighted distance, and give 0.74 eV to phonons, so the emission peaks at 0.21 eV. Of that relaxation, 0.05 eV is the correction for the cell's size, mostly for the ions' polarisation beyond it. The motion and its forces are only those within the cell. By the forces that set off that motion, the phonons' mean energy is 8 meV, and so the Huang–Rhys factor is 92. That makes the band 0.18 eV wide at half its height in the cold, and 0.46 eV at 300 K. The two states' parabolas cross 0.01 eV up, which is the classical barrier to capture without light. Any error in HSE06's gap passes into these energies. The two charges' structures weren't found in matching places and orientations, and copies that are alike in the crystal can differ in energy in this supercell at its one k-point. So the final state was relaxed again from its copy nearest the initial structure, and ended 0.07 eV lower. The forces lead towards that copy, so the relaxation and distance above are to it. This capture is at the level (0/−1), 0.96 eV above the valence-band top and 0.41 eV below the conduction-band bottom. That isn't among the levels above, since the state at a charge of 0 misses being stable by 0.17 eV where it comes nearest."], "on DD-RSH-CAM": ["Our DFT code then relaxed the perfect cell and three of the defect's structures in DD-RSH-CAM, on the same lattice but without dispersion forces. The perfect cell's atoms moved by up to 0.01 Å, which gained 0.00 eV, and the defect's structures were given the same moves beforehand. The valence-band top and the gap of 1.31 eV are DD-RSH-CAM's by our DFT code for the crystal's own cell, whose atoms were relaxed likewise, but on a k-mesh and with its symmetry kept. That hardly changed the gap. DD-RSH-CAM's share of exact exchange falls from 100% at short range to 8% at long range, which is the inverse of the crystal's electronic permittivity, and is half way between at 0.4 Å.", "At each structure's end our DFT code searched for a lower electronic state, with the net spin free. The atoms were held in that search, so it can miss a state that is lower only once they have moved. For the states that count it found none more than 0.03 eV lower.", "With r²SCAN+rVV10, VASP also relaxed the states that are stable or nearly so in a larger supercell, of 96 atoms whose images lie 14.2 Å apart, and corrected them likewise. That changed their energies by −0.03 eV at +1, −0.04 eV at 0 and +0.02 eV at −1. In that cell they and the perfect crystal were last relaxed with four k-points in place of one, which by itself changed their energies by up to 0.01 eV, except that a state with a trapped or a widely spread carrier kept one, and takes that change from a state without it. DD-RSH-CAM wasn't run in that cell, and its energies at those charges are given the same changes. Any other charge takes the change of the nearest one that was repeated.", "As the Fermi level rises through the gap, the defect's charge goes from +1 to −1. (+1/−1) lies 1.11 eV above the valence-band top and 0.20 eV below the conduction-band bottom. It takes more than one electron at once (negative U), and there the charge 0 lies 0.13 eV higher.", "Counting from the valence-band top, the study from r²SCAN+rVV10's energies, in HSE06's gap of 1.4 eV, has (+1/−1) at 1.10 eV. That puts (+1/−1) 0.25 eV below HSE06's conduction-band bottom.", "The defect's own relaxation in DD-RSH-CAM gained 0.01 eV at +1, 0.02 eV at 0 and 0.03 eV at −1.", "The following capture's numbers are only for information, and aren't settled, since one of its two states isn't counted as stable. At a charge of −1 the defect can capture a hole from the valence-band top, which frees 0.98 eV. The atoms then move, by 14.8 amu^½ Å in mass-weighted distance, and give 0.67 eV to phonons, so the emission peaks at 0.31 eV. Of that relaxation, 0.04 eV is the correction for the cell's size, mostly for the ions' polarisation beyond it. The motion and its forces are only those within the cell. By the forces that set off that motion, the phonons' mean energy is 8 meV, and so the Huang–Rhys factor is 87. That makes the band 0.17 eV wide at half its height in the cold, and 0.44 eV at 300 K. The two states' parabolas cross 0.04 eV up, which is the classical barrier to capture without light. Any error in DD-RSH-CAM's gap passes into these energies. This capture is at the level (0/−1), 0.98 eV above the valence-band top and 0.33 eV below the conduction-band bottom. That isn't among the levels above, since the state at a charge of 0 misses being stable by 0.13 eV where it comes nearest."]}, "run_times": ["HSE06 single point, with a search for lower states, in our DFT code, 2 runs (48 atoms): 141 to 340 s each on 8 vCPUs (AMD EPYC, Intel Xeon).", "HSE06 relaxation, with a search for lower states, in our DFT code, 5 runs (48 atoms): 84 to 1,984 s each on 8 vCPUs (AMD EPYC, Intel Xeon).", "HSE06 band edges of the host in our DFT code (8 atoms): 8 s on 16 vCPUs (AMD EPYC).", "HSE06 relaxation of the host's own cell in our DFT code (8 atoms): 38 s on 8 vCPUs (Intel Xeon).", "HSE06 band edges of the host in our DFT code (8 atoms): 20 s on 8 vCPUs (AMD EPYC).", "DD-RSH-CAM single point, with a search for lower states, in our DFT code, 2 runs (48 atoms): 209 to 242 s each on 8 vCPUs (AMD EPYC).", "DD-RSH-CAM relaxation, with a search for lower states, in our DFT code, 5 runs (48 atoms): 121 to 602 s each on 8 vCPUs (AMD EPYC, Intel Xeon).", "DD-RSH-CAM band edges of the host in our DFT code (8 atoms): 10 s on 16 vCPUs (AMD EPYC).", "DD-RSH-CAM relaxation of the host's own cell in our DFT code (8 atoms): 96 s on 8 vCPUs (Intel Xeon).", "DD-RSH-CAM band edges of the host in our DFT code (8 atoms): 53 s on 8 vCPUs (Intel Xeon).", "HSE06 single point of a reference in our DFT code, 2 runs (2 atoms): 16 to 18 s each on 8 vCPUs (AMD EPYC).", "r²SCAN+rVV10 single point, with a search for lower states, in our DFT code, 3 runs (48 atoms): 36 to 88 s each on 8 vCPUs (AMD EPYC, Intel Xeon).", "r²SCAN+rVV10 single point of a reference in our DFT code, 2 runs (2 atoms): 3 to 10 s each on 8 vCPUs (AMD EPYC)."]}